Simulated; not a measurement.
{"formula": "BaAu2Sn2", "space_group": "P4/nmm", "property": "shifts of the vibrations at Γ with pressure", "method": {"name": "harmonic modes at Γ, from force constants by perturbation theory in r²SCAN, in cells with 2% less and more volume, with the shape and atoms relaxed", "program": "The DFT code, with our own scripts for the modes and their slopes", "known_error": "In our only test on a metal, Sb, the slope was nearly twice the measured one, while in 14 insulators without moments, half of 62 measured slopes, all under 10 cm⁻¹ per GPa, were met within 0.4."}, "notes": ["A Grüneisen parameter is −d ln ν/d ln V, and a slope is that times the frequency over the bulk modulus, both at zero pressure and 0 K.", "A line whose frequency is imaginary or zero is given no shift.", "Under 50 cm⁻¹ neither a Grüneisen parameter nor a slope counts as a value, since a small error in the forces can change them much.", "In our tests, two codes' Grüneisen parameters differed by up to 0.15 for lines above 170 cm⁻¹, and mostly by up to 0.4 for those from 90 to 150, and none under 90 was compared. For a line near 90 cm⁻¹ that pressure softens fast, they were −5.9 and −4.4.", "In our tests on 20 non-magnetic metals in r²SCAN, 1.5 times the k-points along each axis changed the highest line's Grüneisen parameter by 3% or less in 18, and by 10 and 14% in the other two.", "A negative frequency is an imaginary one.", "The k-points can move a metal's low modes far: in our tests a denser mesh raised one by half in one metal, and made a large imaginary one real in another.", "The values leave out spin–orbit coupling."], "caution": "Some of these results are doubtful; see the notes after them.", "structure": {"origin_choice": 2, "cell": {"a": 4.844, "c": 11.214}, "sites": [["Ba", "2c", 0.25, 0.25, 0.2421], ["Au", "2a", 0.75, 0.25, 0], ["Au", "2c", 0.25, 0.25, 0.6303], ["Sn", "2b", 0.75, 0.25, 0.5], ["Sn", "2c", 0.25, 0.25, 0.876]], "relaxed_in": "r²SCAN", "starting_structure": "a measured one from the Crystallography Open Database"}, "values": {"highest_mode_slope_cm-1_per_GPa": 6.2, "highest_mode_gruneisen_parameter": 2.7, "least_gruneisen_parameter_of_modes_from_50_cm-1": 2.0, "modes": [{"frequency_cm-1": -11, "symmetry": "Eg", "allowed_in": "Raman", "gruneisen_parameter": null, "slope_cm-1_per_GPa": null, "kinetic_energy_and_motion": "Au 69%, Sn 29%"}, {"frequency_cm-1": 39, "symmetry": "Eg", "allowed_in": "Raman", "gruneisen_parameter": null, "slope_cm-1_per_GPa": null, "kinetic_energy_and_motion": "Au 81%, Sn 19%"}, {"frequency_cm-1": 40, "symmetry": "Eu", "allowed_in": "infrared", "gruneisen_parameter": null, "slope_cm-1_per_GPa": null, "kinetic_energy_and_motion": "Au 70%, Sn 29%"}, {"frequency_cm-1": 59, "symmetry": "B1g", "allowed_in": "Raman", "gruneisen_parameter": 2.7, "slope_cm-1_per_GPa": 2.5, "kinetic_energy_and_motion": "Au 100%"}, {"frequency_cm-1": 74, "symmetry": "Eg", "allowed_in": "Raman", "gruneisen_parameter": 2.6, "slope_cm-1_per_GPa": 3.0, "kinetic_energy_and_motion": "Ba 91%"}, {"frequency_cm-1": 74, "symmetry": "A2u", "allowed_in": "infrared", "gruneisen_parameter": 2.3, "slope_cm-1_per_GPa": 2.7, "kinetic_energy_and_motion": "Au 85%"}, {"frequency_cm-1": 77, "symmetry": "A1g", "allowed_in": "Raman", "gruneisen_parameter": 2.5, "slope_cm-1_per_GPa": 3.0, "kinetic_energy_and_motion": "Au 85%"}, {"frequency_cm-1": 81, "symmetry": "A2u", "allowed_in": "infrared", "gruneisen_parameter": 2.2, "slope_cm-1_per_GPa": 2.8, "kinetic_energy_and_motion": "Ba 66%, Au 27%"}, {"frequency_cm-1": 81, "symmetry": "Eu", "allowed_in": "infrared", "gruneisen_parameter": 2.6, "slope_cm-1_per_GPa": 3.3, "kinetic_energy_and_motion": "Ba 72%, Au 27%"}, {"frequency_cm-1": 83, "symmetry": "A1g", "allowed_in": "Raman", "gruneisen_parameter": 2.3, "slope_cm-1_per_GPa": 3.0, "kinetic_energy_and_motion": "Ba 100%"}, {"frequency_cm-1": 89, "symmetry": "B1g", "allowed_in": "Raman", "gruneisen_parameter": 2.6, "slope_cm-1_per_GPa": 3.6, "kinetic_energy_and_motion": "Sn 100%"}, {"frequency_cm-1": 115, "symmetry": "Eu", "allowed_in": "infrared", "gruneisen_parameter": 2.2, "slope_cm-1_per_GPa": 4.0, "kinetic_energy_and_motion": "Sn 66%, Au 33%"}, {"frequency_cm-1": 127, "symmetry": "A2u", "allowed_in": "infrared", "gruneisen_parameter": 2.0, "slope_cm-1_per_GPa": 4.0, "kinetic_energy_and_motion": "Sn 73%"}, {"frequency_cm-1": 127, "symmetry": "Eu", "allowed_in": "infrared", "gruneisen_parameter": 2.0, "slope_cm-1_per_GPa": 4.0, "kinetic_energy_and_motion": "Sn 73%, Au 18%"}, {"frequency_cm-1": 135, "symmetry": "Eg", "allowed_in": "Raman", "gruneisen_parameter": 2.5, "slope_cm-1_per_GPa": 5.3, "kinetic_energy_and_motion": "Sn 76%, Au 24%"}, {"frequency_cm-1": 142, "symmetry": "Eg", "allowed_in": "Raman", "gruneisen_parameter": 2.2, "slope_cm-1_per_GPa": 4.9, "kinetic_energy_and_motion": "Sn 72%, Au 21%"}, {"frequency_cm-1": 143, "symmetry": "A1g", "allowed_in": "Raman", "gruneisen_parameter": 3.1, "slope_cm-1_per_GPa": 7.0, "kinetic_energy_and_motion": "Sn 85%"}, {"frequency_cm-1": 145, "symmetry": "A2u", "allowed_in": "infrared", "gruneisen_parameter": 2.7, "slope_cm-1_per_GPa": 6.2, "kinetic_energy_and_motion": "Sn 75%, Au 24%"}], "bulk_modulus_GPa": 64, "percent_change_of_axes_for_1_percent_of_volume": {"a": 0.43, "c": 0.14}}, "ground_state": {"method": "r²SCAN", "program": "dft", "energy_above_hull_meV_per_atom": 0, "magnetic_order": "none"}, "notes_on_the_results": {"notes": ["If it's really a metal, free electrons largely hide the infrared lines.", "The lowest frequency is too near zero to tell whether the crystal would distort, since for such a vibration a real one under 20 cm⁻¹ can't be told from an imaginary one.", "Its harmonic spectrum, by frozen waves, has a mode of 16i cm⁻¹ at Z, so the crystal may distort at 0 K, and all of this is for the undistorted structure.", "The remaining notes are on the crystal's structure and ground state.", "Learned potentials relaxed some other structures of this formula and put them higher, and DFT didn't calculate them, so one may still be lower."]}, "run_times": {"this_property": ["r²SCAN relaxation in a fixed cell, 5 runs (10 atoms, 300 k-points): from 12 s (3 steps) to 17 s (4 steps) on 16 vCPUs (AMD EPYC), summing to 69 s.", "r²SCAN DFPT Γ-point phonons with their ground state, 3 runs (10 atoms, 300 k-points): 6.0 to 8.2 min each on 16 vCPUs (AMD EPYC), summing to 22 min.", "Together these used 6.1 vCPU-hours."]}}